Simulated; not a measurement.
{"formula": "CrN", "space_group": "Fm-3m", "property": "formation and cohesive energy", "units": {"formation energy": "eV per atom", "cohesive energy": "eV per atom"}, "notes": ["The measured volume is a single paper's, mostly at room temperature, and other papers' can differ from it by 1 or 2%.", "These energies are for 0 K, without zero-point motion, and without spin–orbit coupling unless their method names it.", "The starting structure is a measured one from the Crystallography Open Database, with 2 atoms in the primitive cell.", "The ground states with a U are in PBE+U (U = 2.8 eV on Cr).", "Each ground state has the lowest of a few collinear magnetic orders, which needn't be the real crystal's.", "A method without structure_from relaxed the crystal itself. Its time sums all of its runs on this crystal, with any search of magnetic orders. A method with structure_from starts from that ground state, whose runs its time leaves out, and so does one with relaxed_again_from, which then relaxes the crystal by its own method. Runs on elements and free atoms, which many crystals share, are mostly left out too. Machines differ, so like runs' times can differ severalfold. K-points are counted before symmetry."], "calculated": {"learned potentials": [{"method": "MACE-MPA-0 (a learned potential that was trained on PBE), at its own relaxed structure and not DFT's", "program": "UPET 0.3.1; MACE 0.3.16; ASE 3.30", "values": {"formation energy": -0.329}, "vCPU_hours": 0.32, "longest_run": "The learned potentials MACE-MPA-0, PET-MAD, PET-OMat and PET-OMATPES, relaxation in each (16 atoms): 44 s on 4 vCPUs (AMD EPYC)", "time_is_shared_with": ["PET-OMATPES", "PET-OMat"]}, {"method": "PET-OMat (a learned potential that was trained on PBE), at its own relaxed structure and not DFT's", "program": "UPET 0.3.1; MACE 0.3.16; ASE 3.30", "values": {"formation energy": -0.385}, "vCPU_hours": 0.32, "longest_run": "The learned potentials MACE-MPA-0, PET-MAD, PET-OMat and PET-OMATPES, relaxation in each (16 atoms): 44 s on 4 vCPUs (AMD EPYC)", "time_is_shared_with": ["PET-OMATPES", "MACE-MPA-0"]}, {"method": "PET-OMATPES (a learned potential that was trained on r²SCAN), at its own relaxed structure and not DFT's", "program": "UPET 0.3.1; MACE 0.3.16; ASE 3.30", "notes": ["In our tests against r²SCAN, PET-OMATPES's formation energies were typically 0.2 eV too low for each Cr (with a scatter of 0.15)."], "values": {"formation energy": -0.838}, "vCPU_hours": 0.32, "longest_run": "The learned potentials MACE-MPA-0, PET-MAD, PET-OMat and PET-OMATPES, relaxation in each (16 atoms): 44 s on 4 vCPUs (AMD EPYC)", "time_is_shared_with": ["PET-OMat", "MACE-MPA-0"]}], "the local density approximation": [{"method": "LDA", "program": "our DFT code", "notes": ["Its PAW files were made for PBE, and in tests two programs' LDA formation energies typically differed by 0.01 eV per atom, and by 0.02 in oxides."], "values": {"formation energy": -0.681}, "magnetic_order": "antiferromagnetic", "vCPU_hours": 0.62, "longest_run": "Our DFT code, LDA relaxation (8 atoms, 600 k-points, spin-polarised, 6 steps): 57 s on 4 vCPUs (Intel Xeon)"}], "GGAs": [{"method": "AM05", "program": "VASP 6.6.1", "notes": ["H₂ and N₂ may have been run in smaller boxes in this functional, which moves their energies by about 4 and 3 meV per atom."], "values": {"formation energy": -0.44}, "magnetic_order": "antiferromagnetic", "notes_on_the_results": {"notes": ["Its relaxed structure has space group R-3m."]}}, {"method": "BLYP", "program": "our DFT code", "values": {"formation energy": -0.435}, "magnetic_order": "antiferromagnetic", "vCPU_hours": 2.1, "longest_run": "Our DFT code, BLYP relaxation (8 atoms, 490 k-points, spin-polarised, 12 steps): 93 s on 16 vCPUs (Intel Xeon)"}, {"method": "PBE", "program": "VASP 6.6.1", "values": {"formation energy": -0.479}, "magnetic_order": "antiferromagnetic"}, {"method": "PBE", "program": "our DFT code", "values": {"formation energy": -0.472}, "magnetic_order": "antiferromagnetic", "vCPU_hours": 1.8, "longest_run": "Our DFT code, PBE single point with band energies (8 atoms, 3,456 k-points, bands at 482 k-points, spin-polarised): 79 s on 16 vCPUs (Intel Xeon)"}, {"method": "PBEsol", "program": "our DFT code", "values": {"formation energy": -0.592}, "magnetic_order": "antiferromagnetic", "vCPU_hours": 3.5, "longest_run": "Our DFT code, PBEsol relaxation (8 atoms, 560 k-points, spin-polarised, 12 steps): 4.3 min on 16 vCPUs (Intel Xeon)"}, {"method": "PBEsol", "program": "VASP 6.6.1", "values": {"formation energy": -0.605}, "magnetic_order": "antiferromagnetic"}, {"method": "revPBE", "program": "our DFT code", "values": {"formation energy": -0.358}, "magnetic_order": "antiferromagnetic", "vCPU_hours": 1.9, "longest_run": "Our DFT code, revPBE single point with band energies (8 atoms, 3,456 k-points, bands at 803 k-points, spin-polarised): 1.9 min on 16 vCPUs (Intel Xeon)"}, {"method": "RPBE", "program": "our DFT code", "values": {"formation energy": -0.344}, "magnetic_order": "antiferromagnetic", "vCPU_hours": 1.4, "longest_run": "Our DFT code, RPBE single point (8 atoms, 864 k-points, spin-polarised, light settings): 58 s on 4 vCPUs (Intel Xeon)"}], "GGAs with dispersion forces": [{"method": "BEEF-vdW", "program": "VASP 6.6.1", "values": {"formation energy": -0.455}, "magnetic_order": "antiferromagnetic"}, {"method": "optB86b-vdW", "program": "VASP 6.6.1", "values": {"formation energy": -0.657}, "magnetic_order": "antiferromagnetic"}, {"method": "optB88-vdW", "program": "VASP 6.6.1", "values": {"formation energy": -0.677}, "magnetic_order": "antiferromagnetic"}, {"method": "PBE+D3", "program": "our DFT code", "values": {"formation energy": -0.554}, "magnetic_order": "antiferromagnetic", "vCPU_hours": 2.8, "longest_run": "Our DFT code, PBE+D3 relaxation (8 atoms, 560 k-points, spin-polarised, 12 steps): 2.9 min on 16 vCPUs (Intel Xeon)"}, {"method": "rev-vdW-DF2", "program": "VASP 6.6.1", "values": {"formation energy": -0.628}, "magnetic_order": "antiferromagnetic"}, {"method": "revPBE+D3", "program": "our DFT code", "values": {"formation energy": -0.528}, "magnetic_order": "antiferromagnetic", "vCPU_hours": 2.3, "longest_run": "Our DFT code, revPBE+D3 relaxation (8 atoms, 560 k-points, spin-polarised, 9 steps): 1.8 min on 16 vCPUs (Intel Xeon)"}, {"method": "rVV10", "program": "VASP 6.6.1", "values": {"formation energy": -0.527}, "magnetic_order": "antiferromagnetic"}, {"method": "vdW-DF-cx", "program": "VASP 6.6.1", "values": {"formation energy": -0.653}, "magnetic_order": "antiferromagnetic"}, {"method": "vdW-DF2", "program": "VASP 6.6.1", "values": {"formation energy": -0.508}, "magnetic_order": "antiferromagnetic"}, {"method": "vdW-DF3-opt2", "program": "VASP 6.6.1", "values": {"formation energy": -0.657}, "magnetic_order": "antiferromagnetic"}, {"method": "BEEF-vdW, with its ensemble's spread", "program": "VASP 6.6.1", "relaxed_again_from": "r²SCAN", "magnetic_order_of_its_ground_state": "antiferromagnetic", "uncertainty_of_the_calculation": {"formation energy": 0.24}, "values": {"formation energy": -0.455}}], "meta-GGAs": [{"method": "LAK", "program": "VASP 6.6.1", "values": {"formation energy": -0.816}, "magnetic_order": "antiferromagnetic"}, {"method": "MS2", "program": "VASP 6.6.1", "values": {"formation energy": -0.827}, "magnetic_order": "antiferromagnetic"}, {"method": "OFR2", "program": "VASP 6.6.1", "notes": ["In our tests this functional took one or more elements, which it isn't run on, to energies that seem too low by over 0.1 eV per atom. A compound could do the same."], "values": {"formation energy": -0.763}, "magnetic_order": "antiferromagnetic"}, {"method": "revTPSS", "program": "VASP 6.6.1", "notes": ["In our tests this functional took one or more elements, which it isn't run on, to energies that seem too low by over 0.1 eV per atom. A compound could do the same."], "values": {"formation energy": -0.596}, "magnetic_order": "antiferromagnetic"}, {"method": "r²SCAN", "program": "our DFT code", "values": {"formation energy": -0.862, "cohesive energy": 5.0}, "magnetic_order": "antiferromagnetic", "vCPU_hours": 0.8, "longest_run": "Our DFT code, r²SCAN relaxation (2 atoms, 22×22×22 k-mesh, spin-polarised, 4 steps): 56 s on 4 vCPUs (Intel Xeon)"}, {"method": "r²SCAN", "program": "VASP 6.6.1", "values": {"formation energy": -0.873, "cohesive energy": 5.0}, "magnetic_order": "antiferromagnetic"}, {"method": "r²SCAN", "program": "ABINIT 10.8.3", "notes": ["With this program's PAW files, the formation energies of some oxides, nitrides and fluorides lay 0.04 to 0.07 eV per atom from another program's in tests."], "values": {"formation energy": -0.857}, "magnetic_order": "antiferromagnetic"}, {"method": "r²SCAN+D3", "program": "our DFT code", "values": {"formation energy": -0.911}, "magnetic_order": "antiferromagnetic", "vCPU_hours": 1.5, "longest_run": "Our DFT code, r²SCAN+D3 single point (8 atoms, 864 k-points, spin-polarised): 2.2 min on 4 vCPUs (Intel Xeon)"}, {"method": "r²SCAN+D4", "program": "our DFT code", "values": {"formation energy": -0.933}, "magnetic_order": "antiferromagnetic", "vCPU_hours": 1.9, "longest_run": "Our DFT code, r²SCAN+D4 relaxation (8 atoms, 240 k-points, spin-polarised, 10 steps): 1.7 min on 16 vCPUs (Intel Xeon)"}, {"method": "r²SCAN+rVV10", "program": "our DFT code", "values": {"formation energy": -0.933, "cohesive energy": 5.2}, "magnetic_order": "antiferromagnetic", "vCPU_hours": 2.1, "longest_run": "Our DFT code, r²SCAN+rVV10 relaxation (8 atoms, 240 k-points, spin-polarised, 10 steps): 1.9 min on 16 vCPUs (Intel Xeon)"}, {"method": "SCAN", "program": "VASP 6.6.1", "values": {"formation energy": -0.931}, "magnetic_order": "antiferromagnetic"}], "functionals with a Hubbard U": [{"method": "PBE+U", "program": "our DFT code", "is_fitted_to_such_measurements": true, "notes": ["The reference energies of O₂, F₂, Cl₂ and each metal with a U, and most values of U, were fitted to measured formation enthalpies, which may have included this crystal's."], "values": {"formation energy": -0.418}, "magnetic_order": "antiferromagnetic", "vCPU_hours": 0.43, "longest_run": "Our DFT code, PBE+U relaxation (8 atoms, 240 k-points, spin-polarised, 9 steps): 93 s on 4 vCPUs (Intel Xeon)"}], "hybrid functionals": [{"method": "B3LYP", "program": "our DFT code", "values": {"formation energy": -0.75}, "magnetic_order": "antiferromagnetic", "vCPU_hours": 3.9, "longest_run": "Our DFT code, B3LYP relaxation (8 atoms, 108 k-points, spin-polarised, 7 steps): 3.3 min on 16 vCPUs (Intel Xeon)"}, {"method": "HSE06", "program": "our DFT code", "values": {"formation energy": -0.801}, "magnetic_order": "antiferromagnetic", "vCPU_hours": 3.6, "longest_run": "Our DFT code, HSE06 single point with band energies (8 atoms, 108 k-points, bands at 9 k-points, spin-polarised): 3.7 min on 16 vCPUs (Intel Xeon)"}, {"method": "HSE06+D3", "program": "our DFT code", "values": {"formation energy": -0.909}, "magnetic_order": "antiferromagnetic", "vCPU_hours": 7.2, "longest_run": "Our DFT code, HSE06+D3 relaxation (8 atoms, 108 k-points, spin-polarised, 5 steps): 12 min on 16 vCPUs (Intel Xeon)"}, {"method": "HSEsol", "program": "our DFT code", "values": {"formation energy": -0.921}, "magnetic_order": "antiferromagnetic", "vCPU_hours": 2.4, "longest_run": "Our DFT code, HSEsol relaxation (8 atoms, 108 k-points, spin-polarised, 5 steps): 2.4 min on 16 vCPUs (Intel Xeon)"}, {"method": "PBE0", "program": "our DFT code", "values": {"formation energy": -0.802}, "magnetic_order": "antiferromagnetic", "vCPU_hours": 4.1, "longest_run": "Our DFT code, PBE0 single point with band energies (8 atoms, 108 k-points, bands at 9 k-points, spin-polarised): 4.5 min on 16 vCPUs (Intel Xeon)"}, {"method": "r²SCAN0", "program": "our DFT code", "values": {"formation energy": -0.992}, "magnetic_order": "antiferromagnetic", "vCPU_hours": 2.9, "longest_run": "Our DFT code, r²SCAN0 relaxation (8 atoms, 108 k-points, spin-polarised, 6 steps): 2.5 min on 16 vCPUs (Intel Xeon)"}, {"method": "r²SCANh", "program": "our DFT code", "values": {"formation energy": -0.928}, "magnetic_order": "antiferromagnetic", "vCPU_hours": 2.8, "longest_run": "Our DFT code, r²SCANh relaxation (8 atoms, 108 k-points, spin-polarised, 5 steps): 2.1 min on 16 vCPUs (Intel Xeon)"}], "the RPA": [{"method": "RPA", "program": "VASP 6.6.1", "structure_from": "r²SCAN", "magnetic_order_of_its_ground_state": "antiferromagnetic", "uncertainty_of_the_calculation": {"formation energy": 0.06, "cohesive energy": 0.08}, "notes": ["In our tests on six magnetic compounds with O, S or F and no f element, VASP's RPA missed the measured formation enthalpies by 0.05 eV per atom on average (r²SCAN by 0.08), and bound one of them markedly too weakly.", "The RPA's orbitals, r²SCAN's and not PBEsol's, were chosen here partly because they matched measured energies and volumes slightly better, in tests that may have included this crystal."], "values": {"formation energy": -0.63, "cohesive energy": 4.83}}]}, "without_a_value": [{"methods": ["AFQMC on cohesion, on r²SCAN in our DFT code"], "why": "Our set-up doesn't run it: As it's set up here, AFQMC walks closed shells at one k-point, so it takes only an insulator without moments, and this crystal isn't one."}, {"methods": ["diffusion Monte Carlo on cohesion, on r²SCAN in our DFT code"], "why": "Our set-up doesn't run it: As it's set up here, diffusion Monte Carlo takes only an insulator without moments, and this crystal isn't one."}], "notes_on_the_results": {"notes_on_several_methods": [{"methods": ["BLYP", "PBE", "PBEsol", "revPBE", "RPBE", "BEEF-vdW", "optB86b-vdW", "optB88-vdW", "PBE+D3", "rev-vdW-DF2", "revPBE+D3", "rVV10", "vdW-DF-cx", "vdW-DF2", "vdW-DF3-opt2", "OFR2", "revTPSS"], "note": "Its relaxed structure has space group Pmmn."}]}}